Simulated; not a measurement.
{"formula": "CsRbCO3", "space_group": "C2/c", "property": "relaxed structure and formation energy", "method": {"name": "r²SCAN", "program": "dft", "known_error": "On oxides and halides in our tests, it missed measured formation enthalpies by 0.07 eV per atom and volumes by 1% on average. Its competing phases and elements may have used any of our builds. Put on one zero, their energies agreed within 0.13 meV per atom in nine of ten, but about one magnetic run in fifty ended in another state."}, "notes": ["The hull is built from a list of measured and predicted phases of these elements, in the same method. Most of those were relaxed by a learned potential and then loosely by DFT, which in a few left the potential's cell as it was.", "A label such as O1 counts that element's sites, in the structure's order.", "The formation energy is relative to bcc Cs, bcc Rb, graphite and O₂ molecules.", "Our list of phases has no other structure of this formula, so none was compared.", "The gap in r²SCAN is typically 20 to 30% too narrow, by our tests."], "structure": {"cell": {"a": 6.158, "b": 10.698, "c": 6.961, "beta": 94.65}, "sites": [["Cs", "4e", 0, 0.332, 0.25], ["Rb", "4a", 0, 0, 0], ["C", "4e", 0, 0.6655, 0.25], ["O", "4e", 0, 0.7864, 0.25], ["O", "8f", 0.176, 0.3949, 0.7196]], "relaxed_in": "r²SCAN", "before_relaxation": {"source": "a calculated one, made by putting other elements into a structure from the Materials Project or the Crystallography Open Database and relaxing it with the learned potential PET-OMat", "space_group": "C2/c", "cell": {"a": 6.208, "b": 10.743, "c": 7.285, "beta": 95.24}, "sites": [["Cs", "4e", 0, 0.3331, 0.25], ["Rb", "4a", 0, 0, 0], ["C", "4e", 0, 0.6665, 0.25], ["O", "4e", 0, 0.7883, 0.25], ["O", "8f", 0.1746, 0.3943, 0.7158]]}}, "values": {"formation_energy_eV_per_atom": -1.887, "energy_above_hull_meV_per_atom": 0, "cohesive_energy_eV_per_atom": 4.81, "band_gap_eV": 4.41, "gap_is_direct": true, "least_direct_gap_eV": 4.41, "density_g_per_cm3": 4.05, "volume_Å3_per_atom": 19.05, "magnetic_order": "none", "dimensions_of_bonding": 3, "is_polar": false, "nearest_neighbours_Å": {"C–O": 1.29, "Rb–O": 2.84, "Cs–O": 3.12}, "neighbours": {"Cs": "10 O at 3.12 to 3.70 Å and 5 C (2 at 3.48, 2 at 3.56 and 1 at 3.57 Å) [2 more O at 3.99 Å]", "Rb": "6 O (2 at 2.84, 2 at 2.87 and 2 at 2.90 Å) [RbO₆ octahedron, angles 86 to 94°]", "C": "3 O at 1.29 Å and 5 Cs (2 at 3.48, 2 at 3.56 and 1 at 3.57 Å)", "O1": "1 C at 1.29 Å, 2 Rb at 2.87 Å and 4 Cs (2 at 3.12 and 2 at 3.70 Å)", "O2": "1 C at 1.29 Å, 2 Rb at 2.84 and 2.90 Å and 3 Cs (1 at 3.13, 1 at 3.14 and 1 at 3.43 Å)"}, "shortest_distances_of_other_pairs_Å": {"Rb–Rb": 3.48, "Cs–Rb": 3.86}, "lowest_mixture_of_other_formulas": [{"formula": "Cs2CO3", "space_group": "P2_1/c", "share_of_atoms": 0.5, "formation_energy_eV_per_atom": -1.882, "structure_is_from": "the Materials Project"}, {"formula": "Rb2CO3", "space_group": "P2_1/c", "share_of_atoms": 0.5, "formation_energy_eV_per_atom": -1.885, "structure_is_from": "the Materials Project"}], "energy_above_that_mixture_meV_per_atom": -3}, "notes_on_the_results": {"notes": ["DFT reaches this structure both by itself and after a learned potential has taken the relaxation's first steps. No distortion of lower symmetry was looked for, except any that an order of spins or orbitals brings, so the crystal may be unstable against one.", "No moments survive from a start with parallel spins.", "The band gap is direct, at Γ."]}, "run_times": {"relaxation_and_ground_state": ["The learned potential PET-MAD, first guess at the structure, which DFT may not use (12 atoms): 14 s on 4 vCPUs (AMD EPYC).", "r²SCAN single point, 3 runs (12 atoms): from 7 s to 18 s (both of those: 45 k-points, spin-polarised) on 4 vCPUs, summing to 38 s.", "r²SCAN relaxation, 2 runs (12 atoms): 18 s (30 k-points, 5 steps) and 26 s (45 k-points, 7 steps) on 4 vCPUs (Intel Xeon).", "r²SCAN single point with band energies (12 atoms, 45 k-points, bands at 97 k-points): 5 s on 16 vCPUs (AMD EPYC).", "r²SCAN single point with band energies (12 atoms, 45 k-points, bands at 5 k-points): 5 s on 4 vCPUs (AMD EPYC).", "Together these used 8.1 vCPU-minutes."]}}